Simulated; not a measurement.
{"formula": "AgMgGaSe3", "space_group": "Cm", "property": "point defect", "of": {"defect": "F on Se's site", "site": ["Se", "2a", 0.4977, 0, 0.7179]}, "method": {"name": "r²SCAN+rVV10 supercell at one k-point, searched from several starting structures in PBEsol, corrected for its size, and set against HSE06's band edges", "program": "VASP 6.6.1, with our DFT code for the band edges and the permittivity, and pydefect 0.10.1 for the correction", "known_error": "Twenty donors' levels were 0.15 eV from measured ones on average, but the seven deeper than 0.1 eV were 0.4 off and the worst 1.4; formation energies were 0.5 eV off for Schottky and Frenkel pairs, nearly all in halides, and a like calculation of neutral oxygen vacancies was 0.8 eV off."}, "notes": ["Charges from +1 to −1 were calculated, in a supercell of 48 atoms whose images lie 10.1 Å apart. There, at one mean-value k-point, away from Γ, VASP relaxed 14 defect structures with PBEsol, and then, with r²SCAN+rVV10, the best at each charge that the defect held. A relaxation stops, often at its first step in the second functional, once it is predicted to gain under 4 meV more in the first or 8 meV in the second, and that gain is counted. One that runs out of steps may have up to 50 meV left. The size correction (after Kumagai and Oba) uses a static permittivity of 8.3 to 9.9 by axis. Of three sites it is on the one that is lowest at a charge of +1, by 0.00 and 0.49 eV in PBEsol. Its other charges were started only there, and on another site its levels may differ.", "F₂ is taken as no richer than at 1000 K and 1 bar, and all else is at 0 K.", "Only the nearest neighbours are listed, so longer bonds may be left out.", "The remaining notes are on the crystal's structure and ground state.", "r²SCAN+rVV10 puts Cu's and Ag's filled d levels too high, so such a compound's gap is typically 0.6 to 1.1 eV too narrow, and can close."], "caution": "Some of these results are doubtful; see the notes after them.", "structure": {"cell": {"a": 13.7, "b": 4.051, "c": 6.013, "beta": 115.65}, "sites": [["Ag", "2a", 0, 0, 0], ["Mg", "2a", 0.3271, 0, 0.3167], ["Ga", "2a", 0.6588, 0, 0.6695], ["Se", "2a", 0.1665, 0, 0.4377], ["Se", "2a", 0.4977, 0, 0.7179], ["Se", "2a", 0.8182, 0, 0.0538]], "relaxed_in": "r²SCAN+rVV10", "starting_structure": "a calculated one, made by putting other elements into a structure from the Materials Project or the Crystallography Open Database and relaxing it with the learned potential PET-OMat"}, "values": {"host_band_gap_eV": 1.3, "stable_charges": [1, -1], "transition_levels": [{"charges": "+1/-1", "above_valence_band_eV": 0.92, "below_conduction_band_eV": 0.38}], "formation_energy_with_fermi_level_at_valence_band_top_eV": {"+1": 1.16, "-1": 3.0}, "formation_energy_with_fermi_level_in_mid_gap_eV": 1.8, "growth_for_these_energies": {"favours_the_defect": "most", "chemical_potentials_from_elements_at_0_K_eV": {"F": -4.63, "Se": -0.59}, "in_equilibrium_with": ["the phases into which the crystal would decompose, in its place", "elemental Ag", "solid MgSe from the Materials Project", "solid AgGaSe₂ from the Materials Project", "solid MgF₂ from the Materials Project", "solid MgGa₂Se₄ (structure by analogy)"]}}, "ground_state": {"method": "r²SCAN+rVV10", "program": "our DFT code", "energy_above_hull_meV_per_atom": 37, "magnetic_order": "none"}, "notes_on_the_results": {"notes": ["Aligned by the mean electrostatic potential, HSE06's valence-band top lies 0.36 eV below r²SCAN+rVV10's, and its conduction-band bottom 0.22 eV above r²SCAN+rVV10's, whose gap is 0.71 eV with the supercell's settings. Unless it is said below, a deep level stays put while those edges move, so its depth changes by that edge's shift.", "The level (+1/−1) takes more than one electron at once (negative U), and there the charge 0 lies 0.35 eV higher by a hydrogen-like estimate.", "At a charge of +1, it has 1 Ga at 1.93 Å and 1 Mg at 1.94 Å, where Se had 1 Ga at 2.35 Å, 1 Mg at 2.53 Å and 2 Ag at 2.63 Å (of which 2 Ag are now 3.88 Å away), and lies 1.0 Å off the site. At a charge of −1, it has 1 Mg at 1.85 Å and 1 Ga at 2.03 Å, where Se had 1 Ga at 2.35 Å, 1 Mg at 2.53 Å and 2 Ag at 2.63 Å (of which 2 Ag are now 3.21 Å away), and lies 1.6 Å off the site, and one Ga atom has moved 0.9 Å towards the defect's site.", "These energies put the crystal 37 meV per atom above its competing phases of other formulas, so it is taken as level with them, which narrows the chemical potentials' range or fixes them."]}, "run_times": {"this_property": ["Our DFT code, r²SCAN single point, 2 runs (6 atoms): 11 s (64 k-points) and 38 s (243 k-points) on 4 vCPUs (Intel Xeon).", "Our DFT code, r²SCAN single point with band energies, 3 runs (6 atoms): from 9 s (135 k-points, bands at 4 k-points) to 66 s (144 k-points, bands at 283 k-points) on 4 vCPUs, summing to 85 s.", "Our DFT code, HSE06 single point with band energies (6 atoms, 135 k-points, bands at 2 k-points): 62 s on 16 vCPUs (AMD EPYC).", "Our DFT code, r²SCAN DFPT Γ-point phonons, permittivity and Born charges with their ground state (6 atoms, 144 k-points, further k-points of its own for the field's response): 1.7 min on 4 vCPUs (AMD EPYC 9R45).", "pydefect, finite-size charge corrections, 16 runs: 2 to 3 s each on 4 vCPUs (AMD EPYC), summing to 41 s.", "Its runs, timed or not, include those on the perfect crystal, and any on an element, but not those behind its hull of competing phases."]}}